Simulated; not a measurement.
{"formula": "Fe2P", "space_group": "P-62m", "property": "Raman spectrum", "method": {"name": "harmonic modes at Γ, from force constants by displacements in r²SCAN", "program": "The DFT code, with our own scripts for the modes and their symmetries", "known_error": "In our tests on 8 metals, half of 23 measured Raman lines were met within 2.1%, but three were 13 to 15% off."}, "notes": ["Only a few kinds of bond are examined in naming a mode's motion, so it may also stretch others.", "The lines' areas aren't calculated.", "Scattering by magnons is left out.", "The k-points can move a metal's low modes far: in our tests a denser mesh raised one by half in one metal, and made a large imaginary one real in another.", "The remaining notes are on the crystal's structure and ground state.", "A real form can lie above another if it is made at high pressure or temperature. DFT can also misrank two forms, as r²SCAN puts rutile above anatase, and hcp Co above bcc.", "r²SCAN puts the magnetic metals Cr, Fe and Co too low in energy beside many of their compounds, so one that has been made can seem unstable, most of all where that element is among its competing phases.", "A non-collinear magnetic order, of which none was calculated, may be lower.", "r²SCAN can give a metal moments that are too large, or that the real one lacks, and can choose the wrong order."], "caution": "Some of these results are doubtful; see the notes after them.", "values": {"lines_allowed_by_symmetry": 10, "strongest_line_cm-1": null, "strongest_line_percent_of_area": null, "strongest_line_efficiency_1e-9_per_cm_per_sr": null, "total_efficiency_1e-9_per_cm_per_sr": null, "lines": [{"frequency_cm-1": 133, "symmetry": "E′", "kinetic_energy_and_motion": "Fe 94%"}, {"frequency_cm-1": 199, "symmetry": "A1′", "kinetic_energy_and_motion": "Fe 100%"}, {"frequency_cm-1": 207, "symmetry": "E″", "kinetic_energy_and_motion": "Fe 100%"}, {"frequency_cm-1": 217, "symmetry": "E″", "kinetic_energy_and_motion": "Fe 100%"}, {"frequency_cm-1": 232, "symmetry": "E′", "kinetic_energy_and_motion": "Fe 88%"}, {"frequency_cm-1": 247, "symmetry": "E′", "kinetic_energy_and_motion": "Fe 69%, P 31%"}, {"frequency_cm-1": 334, "symmetry": "A1′", "kinetic_energy_and_motion": "Fe 100%"}, {"frequency_cm-1": 356, "symmetry": "E′", "kinetic_energy_and_motion": "P 78%, Fe 22%; stretches Fe–P"}, {"frequency_cm-1": 417, "symmetry": "E′", "kinetic_energy_and_motion": "P 77%, Fe 23%; stretches Fe–P"}, {"frequency_cm-1": 433, "symmetry": "E′", "kinetic_energy_and_motion": "P 74%, Fe 26%; stretches Fe–P"}], "optical_modes_by_where_symmetry_allows_them": {"Raman": "2A1′ + 2E″", "infrared": "3A2″", "Raman and infrared": "6E′", "neither Raman nor infrared": "A1″ + 2A2′"}}, "structure": {"cell": {"a": 5.783, "c": 3.403}, "sites": [["Fe", "3f", 0.413, 0, 0], ["Fe", "3g", 0.7429, 0, 0.5], ["P", "1a", 0, 0, 0], ["P", "2d", "1/3", "2/3", 0.5]], "relaxed_in": "r²SCAN", "starting_structure": "a measured one from the Crystallography Open Database"}, "ground_state": {"method": "r²SCAN", "program": "dft", "energy_above_hull_meV_per_atom": 19, "magnetic_order": "ferromagnetic"}, "notes_on_the_results": {"notes": ["In r²SCAN the crystal has no gap, so any laser would be in resonance.", "A separate calculation of its harmonic spectrum, by frozen waves, found no imaginary mode at its own wavevectors.", "The remaining notes are on the crystal's structure and ground state.", "Another structure of this formula, one built by analogy with a form of Co₂P, in space group Pnma, lies 12 meV per atom below the crystal."]}, "run_times": {"this_property": ["r²SCAN finite-difference Γ-point phonons with their ground state (9 atoms, 1,215 k-points, spin-polarised): 12 min on 16 vCPUs (AMD EPYC)."]}}